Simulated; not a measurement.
{"formula": "MnPt2Cu6", "space_group": "C2/m", "property": "altermagnetism and spin splitting", "method": {"name": "r²SCAN", "program": "dft", "known_error": "Its classing of a given order agreed with a second analysis for all 137 antiferromagnets in our tests, so it is as sure as the calculated order and structure."}, "notes": ["The values leave out spin–orbit coupling.", "The remaining notes are on the crystal's structure and ground state.", "r²SCAN can give a metal moments that are too large, or that the real one lacks, and can choose the wrong order."], "structure": {"cell": {"a": 11.077, "b": 3.67, "c": 5.919, "beta": 108.1}, "sites": [["Mn", "2a", 0, 0, 0], ["Pt", "4i", 0.4441, 0, 0.6726], ["Cu", "4i", 0.1172, 0, 0.6713], ["Cu", "4i", 0.2259, 0, 0.3324], ["Cu", "4i", 0.3266, 0, 0.9992]], "relaxed_in": "r²SCAN", "starting_structure": "a calculated one from the Alexandria database"}, "values": {"is_altermagnet": false, "largest_spin_moment_within_a_sphere_μB": 3.89}, "ground_state": {"method": "r²SCAN", "program": "dft", "energy_above_hull_meV_per_atom": 47, "magnetic_order": "antiferromagnetic"}, "notes_on_the_results": {"notes": ["In the calculated order, spins are parallel out to 3.67 Å, and opposed in all of the Mn–Mn pairs at 5.83 Å and in all at 5.92 Å. The real crystal's pattern can be another.", "It isn't an altermagnet, since a translation takes one spin's atoms to the other's, which makes the two spins' bands the same at every k-point. None of the orders that were searched is one."]}}